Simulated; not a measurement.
{"material": "Fm-3m PrH₂(110) on Fd-3m PrPt₂(110)", "family": "joints between two conductors", "design": {"substrate": "PrPt2", "film": "PrH2", "fit": 1}, "method": "One abrupt interface between two stoichiometric slabs in vacuum, at 0 K, with the film strained to the substrate. Indices are on the axes of each space group's standard setting. Each crystal was relaxed beforehand in r²SCAN+rVV10 in VASP. The learned potential PET-MAD ranked its faces and endings, and with D3 chose the arrangement, and but for magnetic metals and some other magnets set the film's thinning and inner displacements and each slab's far face, which DFT holds as they are. r²SCAN+rVV10 in our DFT code (PAW, 480 eV, dipole correction) relaxed up to 6 Å on each side of the interface, and the same atoms of each slab alone, for up to three pairs of endings. The values are those of the pair with the highest work of separation less the cost of its two cuts, which is the potential's less what the bare slabs gain in DFT.", "check_against_measurements": {"summary": "The works were compared with published values for 30 pairs. The 6 pairs of solid elements, whose values rest on estimated surface energies, were 0.27 J/m² off (root mean square), but the 24 of a metal on a carbide, nitride or boride, mostly measured as liquid drops and then raised by 28% (the median by which the solid metals' calculated surface energies exceed their liquids' measured surface tensions), were 1.3 J/m² too high on average, and their differences hardly beat predicting none (1.15 against 1.26 J/m²). The work functions of 41 faces, nearly all of elements, were 0.31 eV off, and 0.11 eV too low on average. Works between other compounds, and the distance, are unchecked. About a fifth of the library was added after this comparison: most of its magnets, ordered alloys and semimetals, every crystal of over 24 atoms, and those with Pr, Nd or a noble gas.", "properties": {"work of separation": {"bar": "missed, with an error in a change of 1.18 J/m², against a bar of 0.45 and 1.44 for predicting no change", "least_change_taken_as_resolved": "1.45 J/m²"}, "contact potential": {"bar": "missed, with an error in a change of 0.41 eV, against a bar of 0.30 and 0.82 for predicting no change", "least_change_taken_as_resolved": "0.45 eV"}}}, "warnings": ["The 4f electrons of Pr are held in the core, as for a trivalent atom, by pslibrary's PAW files with an added f projector that was set by agreement with VASP.", "Nothing tests whether the two crystals would react, or whether this interface could be grown. Other faces, endings or oxygen contents can give very different values."], "caution": "Some of these results are doubtful; see the notes after them.", "substrate": {"formula": "PrPt2", "space_group": "Fd-3m", "lattice_lengths_A": [7.769, 7.769, 7.769], "face": "(110)", "cells_in_the_ending": 1, "outer_planes_before_relaxing": "Pt₂, Pr₂Pt₂ at 1.4 Å, Pt₂ at 2.7 Å", "bare_work_function_eV": 3.54}, "film": {"formula": "PrH2", "space_group": "Fm-3m", "lattice_lengths_A": [5.542, 5.542, 5.542], "face": "(110)", "cells_in_the_ending": 1, "outer_planes_before_relaxing": "PrH₂, PrH₂ at 2.0 Å", "note": "The lattice lengths are the unstrained crystal's, and the bare levels the strained film's.", "bare_work_function_eV": 1.8}, "fit": "2 cells of PrH₂(110) on 1 of PrPt₂(110), with [001] along [1-10], in 42.7 Å² and 66 atoms; the film is strained by −0.9% and −0.9% in the plane and +0.6% along its normal", "values": {"work_of_separation_J_per_m2": 2.39, "shortest_distance_across_A": 1.71, "contact_potential_eV": -1.74}, "standard_errors": {}, "definitions": {"work_of_separation_J_per_m2": "The energy to part the interface into two relaxed slabs, with the film still strained.", "shortest_distance_across_A": "The shortest distance between an atom of the substrate and one of the film.", "contact_potential_eV": "The film's work function less the substrate's, on the bare faces that join."}, "search": ["the learned potential PET-MAD, with D3's dispersion, relaxed 30 placings of 3 pairs of endings, and has a work of separation of 2.33 J/m² for this one", "PrPt₂ ends, before relaxing and in one cell of its face, in Pt₂, Pr₂Pt₂ at 1.4 Å, Pt₂ at 2.7 Å", "PrH₂ ends, before relaxing and in one cell of its face, in PrH₂, PrH₂ at 2.0 Å", "the potential has no spin, and was given La in place of Pr"], "other_endings": ["in the same DFT with PrPt₂ ending in Pt, Pr₂Pt₂ at 1.4 Å, Pt₂ at 2.7 Å, which ranks 0.39 J/m² behind: contact potential −2.14 eV and work of separation 1.95 J/m² (its joined cell's furthest atom, of Pr, moved 0.60 Å)", "in the same DFT with PrPt₂ ending in Pr₂Pt₂, Pt₂ at 1.4 Å, Pr₂Pt₂ at 2.7 Å, which ranks 1.05 J/m² behind: contact potential −1.19 eV and work of separation 1.39 J/m² (its joined cell's furthest atom, of Pr, moved 0.67 Å)"], "bonding": "shortest distance across 1.71 Å (H–Pt, the film's atom first); contacts within 1.17 times their covalent radii and 0.7 Å of both atoms' shortest: H–Pt 4.7 per nm² at 1.71 Å, Pr–Pt 2.3 per nm² at 3.05 Å, Pr–Pr 4.7 per nm² at 3.59–3.60 Å", "structure": {"cell_A": [[5.493, 0.0, 0.0], [0.0, 7.769, 0.0], [0.0, 0.0, 38.4]], "symbols": "Pr Pr Pt Pt Pt Pt Pr Pr Pt Pt Pt Pt Pr Pr Pt Pt Pt Pt Pr Pr Pt Pt Pt Pt Pr Pr Pt Pt Pt Pt Pr H H Pr H H Pr H H Pr H H Pr H H Pr H H Pr H H Pr H H Pr H H Pr H H Pr H H Pr H H", "substrate_atoms": 30, "positions_from_the_learned_potential_A": [[0.0, 6.05, 6.98], [2.74, 3.68, 7.0], [4.13, 0.97, 7.51], [1.38, 0.97, 7.51], [2.75, 6.51, 8.16], [5.49, 3.21, 8.16], [2.75, 2.01, 9.97], [0.01, 7.7, 9.97], [1.38, 4.85, 9.83], [4.13, 4.86, 9.83], [0.0, 2.94, 11.25], [2.75, 6.77, 11.26], [0.0, 5.83, 12.64], [2.75, 3.88, 12.64], [4.12, 0.97, 12.64], [1.37, 0.97, 12.64], [2.75, 6.8, 14.02], [0.0, 2.91, 14.02], [2.73, 1.98, 15.39], [0.01, 7.74, 15.38], [1.39, 4.85, 15.41], [4.13, 4.86, 15.38], [5.47, 2.99, 16.79], [2.76, 6.72, 16.8], [0.05, 6.0, 18.33], [2.7, 3.73, 18.33], [4.12, 0.97, 18.05], [1.37, 0.97, 18.07], [2.79, 6.64, 19.44], [5.44, 3.08, 19.43], [1.37, 2.91, 31.17], [2.7, 4.85, 31.4], [0.03, 0.96, 31.42], [4.12, 0.97, 29.36], [0.02, 2.91, 29.33], [2.72, 2.91, 29.33], [1.37, 2.91, 27.3], [2.78, 0.97, 27.31], [5.45, 4.85, 27.31], [4.12, 0.97, 25.25], [0.03, 2.91, 25.29], [2.7, 2.91, 25.27], [1.39, 2.89, 23.26], [2.79, 0.96, 23.16], [5.44, 0.98, 23.16], [4.12, 0.97, 21.06], [0.11, 2.96, 21.14], [2.76, 2.93, 21.3], [1.37, 6.79, 31.17], [2.7, 0.96, 31.4], [0.03, 4.85, 31.42], [4.12, 4.85, 29.36], [0.02, 6.79, 29.33], [2.72, 6.8, 29.33], [1.37, 6.79, 27.3], [2.78, 4.85, 27.31], [5.45, 0.97, 27.31], [4.12, 4.85, 25.33], [0.03, 6.8, 25.27], [2.71, 6.8, 25.29], [1.35, 6.81, 23.26], [2.7, 4.85, 23.38], [0.04, 4.86, 23.38], [4.12, 4.86, 21.49], [5.47, 6.78, 21.3], [2.63, 6.76, 21.14]], "relaxed_positions_A": [[0.0, 6.05, 6.98], [2.74, 3.68, 7.0], [4.13, 0.97, 7.51], [1.38, 0.97, 7.51], [2.75, 6.51, 8.16], [5.49, 3.21, 8.16], [2.75, 2.01, 9.97], [0.01, 7.7, 9.97], [1.38, 4.85, 9.83], [4.13, 4.86, 9.83], [0.0, 2.94, 11.25], [2.75, 6.77, 11.26], [0.0, 5.83, 12.64], [2.75, 3.88, 12.64], [4.12, 0.97, 12.64], [1.37, 0.97, 12.64], [2.75, 6.8, 14.02], [0.0, 2.91, 14.02], [2.73, 1.96, 15.38], [0.01, 7.75, 15.38], [1.38, 4.85, 15.4], [4.12, 4.86, 15.37], [5.47, 2.99, 16.76], [2.77, 6.72, 16.76], [0.03, 6.0, 18.31], [2.71, 3.72, 18.3], [4.12, 0.97, 18.03], [1.37, 0.97, 18.01], [2.76, 6.67, 19.4], [5.47, 3.04, 19.4], [1.37, 2.91, 30.95], [2.7, 4.85, 31.18], [0.03, 0.96, 31.2], [4.12, 0.97, 29.14], [0.02, 2.91, 29.11], [2.72, 2.91, 29.11], [1.37, 2.91, 27.08], [2.78, 0.97, 27.09], [5.45, 4.86, 27.09], [4.12, 0.97, 25.1], [0.02, 2.91, 25.14], [2.73, 2.91, 25.14], [1.4, 2.89, 23.16], [2.76, 0.95, 23.08], [5.48, 0.99, 23.08], [4.12, 0.97, 21.08], [0.1, 2.95, 21.1], [2.78, 2.94, 21.22], [1.37, 6.79, 30.95], [2.7, 0.96, 31.18], [0.03, 4.85, 31.2], [4.12, 4.85, 29.14], [0.02, 6.8, 29.11], [2.72, 6.8, 29.11], [1.37, 6.8, 27.08], [2.78, 4.86, 27.09], [5.45, 0.97, 27.09], [4.12, 4.85, 25.17], [0.02, 6.8, 25.14], [2.72, 6.8, 25.14], [1.34, 6.82, 23.16], [2.68, 4.86, 23.24], [0.06, 4.85, 23.24], [4.12, 4.86, 21.41], [5.46, 6.77, 21.21], [2.65, 6.76, 21.1]], "largest_force_eV_per_A": 0.025}, "notes_on_the_results": {"warnings": ["Alone, the slab of PrPt₂ has rearranged, moving an atom of Pr by 1.6 Å. Its bare levels are that slab's, and the work is measured against it."]}, "run_times": ["structure search with the learned potential PET-MAD and D3 (66 atoms): 204 s on 16 vCPUs (AMD EPYC).", "r²SCAN+rVV10 relaxation of a slab in our DFT code, 7 runs (30 to 66 atoms): 58 to 177 s each on 16 vCPUs (AMD EPYC, Intel Xeon).", "r²SCAN+rVV10 single point of a slab in our DFT code, 7 runs (30 to 66 atoms): 10 to 122 s each on 16 vCPUs (AMD EPYC, Intel Xeon)."]}